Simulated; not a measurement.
{"subject": "A step of wet etching: the Zn–O bond of Zn(OH)(H₂O)₂–OIn(OH)₂(H₂O), attacked in water by water, with 3 further water molecules", "context": "The cluster is a free molecule that stands for one site of an oxide of In, Ga, Zn or Sn, such as IGZO or ITO, with no lattice to hold it. A metal starts with at most four neighbours here, fewer than it has in many solids, and so may react far more easily than its film. Its levels include its uptake of water, which is taken to be fast, so they aren't like for like with a nonmetal's. It can take up only the case's own few waters, which it shares with any second metal, so it may still have too few. The etchant is met in rinses and every aqueous bath. Clusters and etchants are crossed systematically, so this needn't be a workable etch, and one step's rate isn't a film's etch rate.", "cluster_smiles": "[OH][In]([OH])(<-[OH2])[O:2][Zn:1]([OH])(<-[OH2])<-[OH2]", "etchant_smiles": "[OH2:3]", "numbered_atoms": "1 is the centre, 2 leaves it, and 3 or an atom like it attacks. Protons on N, O, S and halogens are free to move, so the names are of the starting forms.", "total_charge": 0, "method": {"search": "A learned potential (OrbMol-v2), with a correction for the solvent that we fitted to DFT, searched at random for the complexes, intermediates and saddles, with protons passing directly or by way of the other molecules. It kept only paths on which the named etchant breaks the named bond, though a water may bind the centre too, and which leave the cluster's other bonds whole. So an attack by another of the molecules, on another bond or on a capping group may be faster. It also left out structures with a further bridge to a metal, which can be much lower. Most of that search ran on a quicker network that we taught to copy the potential, which then refined the lowest. A second search tried more of the waters on each metal, and other ways of sharing them and their protons, at the minima and saddles of the likelier paths, and a third did so again at those that then seemed to decide the barrier. DFT converged those that seemed clearly lower, and ωB97M-V chose among them. B3LYP-D4 binds each of a metal's ligands about 10 kJ/mol more weakly than ωB97M-V. That, and its liking for H₃O⁺, were then allowed for in choosing those forms, the paths and the side wells. All structures are closed shells, so no path by way of radicals, or of the solid's own electrons and holes, was searched.", "structures_and_vibrations": "B3LYP-D4 in PySCF, in a C-PCM continuum of water with SMD's radii (but at least 2 Å for metals), then converged the lowest candidates, followed each saddle downhill to both its ends by relaxations in short steps, and gave the vibrations, by differences of its forces. Its basis is def2-SVP on H to F, and def2-TZVP on heavier atoms without the main groups' f functions, with diffuse functions on N, chalcogens and halogens. Every structure, vibration and energy here is from DFT or beyond. ", "energies": "Final energies are single points by PySCF, in the def2-TZVPD basis with density fitting, in SMD's continuum of water at 25 °C, with SMD18's radii for Br and I and at least 2 Å for each metal. Elements past Kr have def2's scalar-relativistic core potentials, and there is no other relativity, no spin–orbit coupling and no counterpoise correction. The second continuum is C-PCM, with 1.2 times the van der Waals radii (1.32 Å for H, and at least 2.4 Å for metals) and no surface tensions. The values in a vacuum are on the same structures. There most ions with two or more negative charges don't bind their last electrons, which only the basis holds in. CCSD(T) is a composite estimate of its basis limit in a vacuum, with ωB97M-V's solvation energy added: Hartree–Fock in quadruple zeta, MP2's correlation extrapolated from triple and quadruple zeta (both by PySCF), and Psi4's DLPNO-CCSD(T) less its local MP2 in triple zeta, with its normal cut-offs, but for a tight one on pairs and looser ones on triples. The bases are jun-cc-pV(n+d)Z for H, B to F and Al to Cl, cc-pwCVnZ for the d block, and aug-cc-pwCVnZ less its highest diffuse shell for the heavier p block, with core potentials from Cu on. The d block's outer cores and the heavier p block's d shells are correlated, and other cores are frozen. On 14 small reactions of ours, the local approximation was 0.014 eV (0.6% of their mean size) from canonical CCSD(T) on average, and at most 0.04 eV (3%), and bound every complex a little too weakly.", "charges_and_bond_orders": "Charges, Wiberg's bond orders (both in intrinsic atomic orbitals) and frontier levels are ωB97M-V's in SMD. Atoms are numbered by their lines in that point's own structure, and angles are in degrees.", "free_energies": "A free energy adds to each method's energy the zero-point and thermal terms of a rigid rotor and harmonic oscillator, with Grimme's free-rotor entropy for soft modes, at 1 mol/L. Each state is the lowest arrangement that was found for it, with no symmetry number or entropy of conformers, so values are for one bond. Changes of conformer and of hydrogen bonds, the moves of protons away from an intermediate's centre or within the reactants' and products' complexes, and a metal's uptake of water are all taken to be fast.", "barriers_and_rates": "The barrier is the largest rise in free energy along the path, from the separate reactants, their complex, or any intermediate that is reached before that rise's top. B3LYP-D4, with estimated thermal terms, judges which minima off the path are so reached. But where such a minimum seemed deep enough to raise the barrier, and its way in lay within about 30 kJ/mol of that top, ωB97M-V at 25 °C settles it for all methods. Every method's barrier is along the path that is lowest by ωB97M-V, which needn't be its own lowest. Rates are Eyring's, with no tunnelling or recrossing. The continuum is that of pure water at 25 °C at every temperature, which is a rough stand-in for a hot or concentrated bath, and its own entropy is counted in the energy. Bringing molecules together costs a gas's entropy here, so a barrier from the separate reactants probably grows too fast with temperature, by roughly 15 kJ/mol in 100 K, and these rates give no reliable activation energy."}, "known_errors": "These calculations missed their check against measurements, in every method. On 31 measured rates of molecules in water, ωB97M-V's barriers are 13 kJ/mol (17%) off on average, which is over a hundredfold in rate. It orders 49 of 53 clearly different pairs of molecules' rates rightly, but its differences are about as far off as the measured ones are large. Against 19 etch rates of Si, Ge and their compounds, each taken as one site's barrier, it's 27 kJ/mol (30%) off, and orders only 16 of 21 clear pairs rightly, so it doesn't predict selectivities. Its 22 activation energies are 30 kJ/mol (51%) too low on average. No molecule tested an oxidation, fluoride's attack on Si, or any bond of Si or Ge but Si–O, and nothing tested HfO₂, ZrO₂, a low-k film or any III–V compound but AlN. For metals, ωB97M-V's barriers are 15 kJ/mol (29%) too low on average for eight exchanges on dissolved Al and Ga. Against nine etch rates of metals' oxides they are 44 (54%) too low, and order only 8 of 14 clear pairs rightly. In our own tests, three new searches in place of the one, with an earlier and less thorough way of following them up, moved 102 barriers by 4 kJ/mol (6%) on average, 13 of them by over 10, and by at most 26. Converging and vibrating the structures again in a triple-zeta basis on every atom moved 21 smaller cases' barriers by 1.2 kJ/mol (1.4%) on average, and by at most 4. The forces leave out the grid's response. Adding it, on a finer grid, moved 34 structures' free energies by 0.3 kJ/mol on average (0.4% of a typical barrier), and by at most 3.", "separate_reactants": {"about": "The zero of every level is the cluster alone at 1 mol/L, and the etchant together with its waters at 13.8 mol/L, which is pure water's 55.3 shared among such clusters, each in the continuum. The cluster's form has OH(In) and OH(In)(Zn) in place of the named form's O(In)(Zn) and OH₂(In), since none was found that is clearly lower by ωB97M-V. Its metal has taken up no more water there, so the other levels include any that it then binds.", "cluster": {"centre": "Zn2", "centre's_charge": 1.56, "centre's_neighbours": [{"atoms": "Zn2–O5", "group": "OH(In), which leaves", "length_ang": 1.995, "bond_order": 0.16, "charge": -1.03, "hydrogen_bonds_accepted": 0}, {"atoms": "Zn2–O1", "group": "OH", "length_ang": 1.892, "bond_order": 0.28, "charge": -1.2, "hydrogen_bonds_accepted": 0, "angle_from_the_leaving_atom": 127}, {"atoms": "Zn2–O3", "group": "OH₂", "length_ang": 2.065, "bond_order": 0.12, "charge": -0.85, "hydrogen_bonds_accepted": 0, "angle_from_the_leaving_atom": 99}, {"atoms": "Zn2–O4", "group": "OH₂", "length_ang": 2.064, "bond_order": 0.12, "charge": -0.85, "hydrogen_bonds_accepted": 0, "angle_from_the_leaving_atom": 97}], "highest_filled_eV": -10.295, "lowest_empty_eV": 0.027}, "etchant_with_its_waters": {"molecules": "4 H₂O", "highest_filled_eV": -11.552}}, "mechanism": "hydrolysis, in which the metal's uptake of water isn't counted as a step of its own", "lowest_path_found": [{"point": "the reactants' complex", "molecules": "InZnH₁₃O₉ + 2 H₂O", "free_energy_at_25_C_kJ_per_mol": {"ωB97M-V": -18.9, "PBE0-D3(BJ)": -13.7, "r²SCAN-D4": -32.9, "LC-ωPBE-D3(BJ)": -14.4, "ωB97M-V in C-PCM": -34.7}, "energy_without_thermal_terms_by_ωB97M-V_kJ_per_mol": -70.6, "centre": "Zn6", "centre's_charge": 1.55, "centre's_neighbours": [{"atoms": "Zn6–O5", "group": "OH(In), which leaves", "length_ang": 1.974, "bond_order": 0.16, "charge": -1.04, "hydrogen_bonds_accepted": 0}, {"atoms": "Zn6–O7", "group": "OH", "length_ang": 1.901, "bond_order": 0.27, "charge": -1.2, "hydrogen_bonds_accepted": 0, "angle_from_the_leaving_atom": 121}, {"atoms": "Zn6–O8", "group": "OH₂", "length_ang": 2.055, "bond_order": 0.13, "charge": -0.87, "hydrogen_bonds_accepted": 0, "angle_from_the_leaving_atom": 96}, {"atoms": "Zn6–O9", "group": "OH₂", "length_ang": 2.066, "bond_order": 0.13, "charge": -0.87, "hydrogen_bonds_accepted": 0, "angle_from_the_leaving_atom": 102}]}, {"point": "saddle 1", "what": "Between the two ends of its descents, Zn6–O5 breaks.", "unstable_mode_per_cm": "92i", "that_mode_mostly_changes": ["O5–Zn6"], "free_energy_at_25_C_kJ_per_mol": {"ωB97M-V": 18.8, "PBE0-D3(BJ)": 28.3, "r²SCAN-D4": 5.3, "LC-ωPBE-D3(BJ)": 28.9, "ωB97M-V in C-PCM": 5.4}, "energy_without_thermal_terms_by_ωB97M-V_kJ_per_mol": -41.3, "centre": "Zn6", "centre's_charge": 1.56, "centre's_neighbours": [{"atoms": "Zn6–O5", "group": "OH(In), which leaves", "length_ang": 2.743, "bond_order": 0, "charge": -0.95, "hydrogen_bonds_accepted": 1}, {"atoms": "Zn6–O7", "group": "OH₂", "length_ang": 2.102, "bond_order": 0.13, "charge": -0.86, "hydrogen_bonds_accepted": 0, "angle_from_the_leaving_atom": 93}, {"atoms": "Zn6–O8", "group": "OH", "length_ang": 1.973, "bond_order": 0.2, "charge": -1.06, "hydrogen_bonds_accepted": 1, "angle_from_the_leaving_atom": 92}, {"atoms": "Zn6–O9", "group": "OH₂", "length_ang": 2.131, "bond_order": 0.12, "charge": -0.82, "hydrogen_bonds_accepted": 0, "angle_from_the_leaving_atom": 79}, {"atoms": "Zn6–O10", "group": "OH₂", "length_ang": 2.177, "bond_order": 0.1, "charge": -0.84, "hydrogen_bonds_accepted": 0, "angle_from_the_leaving_atom": 61}, {"atoms": "Zn6–O11", "group": "OH₂", "length_ang": 2.124, "bond_order": 0.11, "charge": -0.81, "hydrogen_bonds_accepted": 0, "angle_from_the_leaving_atom": 161}]}, {"point": "the products' complex", "molecules": "InH₈O₆⁻ + ZnH₇O₄⁺ + H₂O", "free_energy_at_25_C_kJ_per_mol": {"ωB97M-V": 2.9, "PBE0-D3(BJ)": 7.8, "r²SCAN-D4": -10.5, "LC-ωPBE-D3(BJ)": 5.7, "ωB97M-V in C-PCM": -4.0}, "energy_without_thermal_terms_by_ωB97M-V_kJ_per_mol": -39.1, "centre": "Zn6", "centre's_charge": 1.55, "centre's_neighbours": [{"atoms": "Zn6–O5", "group": "OH(In), which leaves", "length_ang": 3.708, "bond_order": 0, "charge": -0.88, "hydrogen_bonds_accepted": 2}, {"atoms": "Zn6–O7", "group": "OH₂", "length_ang": 2.013, "bond_order": 0.15, "charge": -0.89, "hydrogen_bonds_accepted": 0}, {"atoms": "Zn6–O8", "group": "OH", "length_ang": 1.903, "bond_order": 0.26, "charge": -1.21, "hydrogen_bonds_accepted": 0}, {"atoms": "Zn6–O9", "group": "OH₂", "length_ang": 2.046, "bond_order": 0.13, "charge": -0.86, "hydrogen_bonds_accepted": 0}, {"atoms": "Zn6–O11", "group": "OH₂", "length_ang": 2.024, "bond_order": 0.15, "charge": -0.88, "hydrogen_bonds_accepted": 0}], "imaginary_modes_counted_as_real_per_cm": ["72i", "19i"]}], "barrier": {"at_25_C_kJ_per_mol": {"ωB97M-V": 37.7, "PBE0-D3(BJ)": 42.1, "r²SCAN-D4": 38.2, "LC-ωPBE-D3(BJ)": 43.3, "ωB97M-V in C-PCM": 40.0}, "range_over_the_methods_kJ_per_mol": 5.6, "that_range_as_percent_of_ωB97M-V's_barrier": 15, "by_ωB97M-V_it_runs": "from the reactants' complex to saddle 1", "its_parts_by_ωB97M-V_kJ_per_mol": {"energy_in_a_vacuum": 46.5, "the_continuum": -17.2, "zero_point_energy": 2.4, "thermal_enthalpy": -2.9, "minus_T_times_entropy": 8.9}, "the_same_rise_by_the_structures'_B3LYP-D4_kJ_per_mol": 43.9}, "rates": [{"celsius": 25, "barrier_by_ωB97M-V_kJ_per_mol": 37.7, "log10_of_the_rate_per_second_in_pure_water": {"ωB97M-V": 6.2, "PBE0-D3(BJ)": 5.4, "r²SCAN-D4": 6.1, "LC-ωPBE-D3(BJ)": 5.2, "ωB97M-V in C-PCM": 5.8}}, {"celsius": 80, "barrier_by_ωB97M-V_kJ_per_mol": 38.8, "log10_of_the_rate_per_second_in_pure_water": {"ωB97M-V": 7.1, "PBE0-D3(BJ)": 6.5, "r²SCAN-D4": 7.0, "LC-ωPBE-D3(BJ)": 6.3, "ωB97M-V in C-PCM": 6.8}}, {"celsius": 160, "barrier_by_ωB97M-V_kJ_per_mol": 43.3, "log10_of_the_rate_per_second_in_pure_water": {"ωB97M-V": 7.7, "PBE0-D3(BJ)": 6.6, "r²SCAN-D4": 8.0, "LC-ωPBE-D3(BJ)": 6.5, "ωB97M-V in C-PCM": 7.8}}], "net_reaction": {"about": "That bond's reaction with the neutral reagent, between separate molecules in the continuum with no explicit water, each at 1 mol/L but for water, which is pure. The form of [OH][Zn](<-[OH2])(<-[OH2])[O][In]([OH])([OH])<-[OH2] that is used has OH(In) and OH(In)(Zn) in place of the named form's O(In)(Zn) and OH₂(In), since none was found that is clearly lower by ωB97M-V. Against eight measured equilibria, ωB97M-V's net reactions are 28 kJ/mol (109%) too favourable for the four in which HF replaces a borate's OH, and 6 (47%) off on average for the rest.", "smiles": "O + [OH][Zn](<-[OH2])(<-[OH2])[O][In]([OH])([OH])<-[OH2] >> [OH][In]([OH])([OH])<-[OH2] + [OH][Zn]([OH])(<-[OH2])<-[OH2]", "free_energy_at_25_C_kJ_per_mol": {"ωB97M-V": 57.3, "PBE0-D3(BJ)": 64.5, "r²SCAN-D4": 64.8, "LC-ωPBE-D3(BJ)": 61.2, "CCSD(T)": 54.2, "ωB97M-V in C-PCM": 79.0}, "energy_without_thermal_terms_by_ωB97M-V_kJ_per_mol": 100.3}, "starts_in_the_search": 12278, "series": ["Zn(OH)(H₂O)₂ bound to a metal through O, in which what changes is the group that leaves", "Zn(OH)(H₂O)₂–OIn(OH)₂(H₂O) with each etchant"], "structures_ang": {"the separate cluster": ["O -0.963 1.696 3.061", "Zn -0.475 0.694 1.532", "O 1.407 -0.132 1.733", "O -1.546 -1.022 1.121", "O -0.326 1.356 -0.344", "In 0.447 -0.054 -1.745", "O 0.834 0.687 -3.608", "O 2.078 -0.802 -0.687", "O -1.106 -1.399 -1.400", "H -1.782 2.187 2.902", "H 1.758 -0.433 0.825", "H 1.451 -0.904 2.319", "H 0.118 2.216 -0.406", "H -2.498 -0.946 1.291", "H -0.008 0.839 -4.066", "H 2.913 -0.426 -1.006", "H -1.442 -1.255 0.132", "H -0.860 -2.301 -1.656"], "the reactants' complex": ["O -1.606 1.492 0.218", "In -0.360 -0.248 0.046", "O -0.211 -0.208 -2.095", "O 0.615 -2.140 0.192", "O 1.500 0.857 0.330", "Zn 3.084 0.279 -0.697", "O 4.778 1.101 -0.434", "O 2.202 0.393 -2.549", "O 3.027 -1.775 -0.483", "O -3.954 0.637 -0.607", "O -2.370 -1.424 0.062", "O -2.123 1.689 2.787", "O -0.496 -0.398 2.360", "H -1.183 2.243 -0.224", "H -0.812 0.459 -2.459", "H -3.119 1.115 -0.317", "H 0.188 -2.786 -0.390", "H 5.449 0.678 -0.988", "H 1.194 0.145 -2.436", "H 2.571 -0.217 -3.205", "H 2.050 -1.998 -0.196", "H 3.608 -2.111 0.217", "H 1.690 0.993 1.270", "H -4.629 0.873 0.047", "H -3.098 -0.802 -0.213", "H -2.376 -2.151 -0.581", "H -1.685 2.453 3.191", "H -1.957 1.770 1.799", "H -1.100 0.319 2.699", "H -0.880 -1.239 2.656"], "saddle 1": ["O -0.352 -2.073 -1.942", "In 1.335 -1.725 -0.391", "O 2.471 -3.099 -1.460", "O -0.106 -2.421 0.993", "O 1.174 0.267 -1.079", "Zn -1.304 0.980 -0.141", "O -1.045 -0.081 1.655", "O -2.166 -0.492 -1.133", "O -0.097 2.489 0.756", "O -0.617 1.837 -2.021", "O -3.013 2.159 0.305", "O 1.447 0.939 2.302", "O 2.670 -1.053 1.152", "H -0.089 -1.797 -2.833", "H 3.361 -3.133 -1.078", "H -0.257 0.270 2.126", "H -0.766 -2.962 0.534", "H -0.774 -1.033 1.426", "H -1.121 -1.428 -1.652", "H -2.709 -1.021 -0.531", "H 1.776 0.827 -0.568", "H 0.380 3.026 0.104", "H -1.116 1.462 -2.763", "H 0.191 1.245 -1.901", "H -2.847 3.115 0.358", "H -3.739 2.056 -0.333", "H 0.599 2.053 1.316", "H 1.902 1.196 3.117", "H 2.842 -1.766 1.785", "H 1.971 0.166 1.895"], "the products' complex": ["O 0.077 1.977 -1.087", "In 0.867 1.077 0.693", "O 1.580 -0.522 -0.499", "O 2.052 -0.012 2.493", "O -0.897 0.093 1.457", "Zn -1.774 -1.182 -1.913", "O -0.274 -2.182 -1.018", "O -2.863 -2.295 -3.007", "O -2.678 -0.261 -0.325", "O 3.054 1.970 0.241", "O -0.922 0.437 -2.778", "O -0.901 -2.557 1.606", "O 0.834 2.756 1.950", "H -0.544 2.689 -0.874", "H 2.317 -0.974 -0.063", "H 2.175 -0.962 2.332", "H 0.507 -1.530 -0.832", "H -0.538 -2.480 -0.109", "H -1.989 -0.055 0.418", "H -0.493 1.099 -2.072", "H -1.225 0.554 2.244", "H -3.094 0.583 -0.558", "H 3.090 2.934 0.347", "H 3.328 1.804 -0.676", "H -0.231 0.227 -3.424", "H -3.498 -1.766 -3.509", "H -0.865 -1.557 1.667", "H -0.140 -2.874 2.115", "H 0.096 2.666 2.570", "H 2.951 0.340 2.607"]}, "run_times": ["search by a learned potential (OrbMol-v2) plus a model of solvation (30 atoms): 470 s on 32 vCPUs (AMD EPYC).", "convergence of saddles, with the descents to their ends, by B3LYP-D4 in C-PCM water, in PySCF, 2 runs (30 atoms): 584 to 1,302 s each on 16 vCPUs (AMD EPYC).", "relaxation of the lowest candidates by B3LYP-D4 in C-PCM water, in PySCF, 5 runs (30 atoms): 254 to 637 s each on 16 vCPUs (AMD EPYC, Intel Xeon).", "search by a learned potential (OrbMol-v2) plus a model of solvation, 8 runs (11 to 30 atoms): 84 to 754 s each on 16 vCPUs (AMD EPYC, Intel Xeon).", "vibrations by B3LYP-D4 in C-PCM water, in PySCF, 4 runs (30 atoms): 915 to 1,482 s each on 32 vCPUs (AMD EPYC, Intel Xeon).", "def2-TZVPD single points in PySCF, in four functionals in SMD water, and in ωB97M-V also in C-PCM and a vacuum, 6 runs (30 atoms): 890 to 1,031 s each on 8 vCPUs (AMD EPYC).", "relaxation of the lowest candidates by B3LYP-D4 in C-PCM water, in PySCF (18 atoms): 431 s on 8 vCPUs (AMD EPYC).", "vibrations by B3LYP-D4 in C-PCM water, in PySCF (18 atoms): 409 s on 16 vCPUs (AMD EPYC).", "relaxation of the lowest candidates by B3LYP-D4 in C-PCM water, in PySCF, 4 runs (3 to 12 atoms): 17 to 191 s each on 4 vCPUs (AMD EPYC, Intel Xeon).", "vibrations by B3LYP-D4 in C-PCM water, in PySCF, 4 runs (3 to 12 atoms): 7 to 235 s each on 4 vCPUs (AMD EPYC, Intel Xeon).", "search by a learned potential (OrbMol-v2) plus a model of solvation, 2 runs (3 to 10 atoms): 10 to 211 s each on 4 vCPUs (AMD EPYC).", "def2-TZVPD single points in PySCF, in four functionals in SMD water, and in ωB97M-V also in C-PCM and a vacuum, 5 runs (3 to 18 atoms): 18 to 536 s each on 4 vCPUs (AMD EPYC)."]}